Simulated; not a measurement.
{"formula": "Sc3FeSi3", "space_group": "C2/m", "property": "plasma frequency and Fermi velocity", "method": {"name": "r²SCAN", "program": "The DFT code and BoltzTraP2 26.3.1", "known_error": "In our tests on 28 metals, its plasma frequencies missed the measured ones by 13% in the median and were mostly too high, most of all in the magnets Fe and FeSn, at 1.7 and 2.6 times the measured."}, "notes": ["BoltzTraP2 interpolated the bands from 2472 irreducible k-points. The sums over the Fermi surface are at 300 K, without spin–orbit coupling. The plasma frequency is Drude's, unscreened. All electrons are taken to have one mean free path λ, which isn't calculated. Correlations that make electrons heavier are left out.", "These are the figures of the magnetic order that is given, and can change much with that order.", "The remaining notes are on the crystal's structure and ground state.", "r²SCAN puts the magnetic metals Cr, Fe and Co too low in energy beside many of their compounds, so one that has been made can seem unstable, most of all where that element is among its competing phases.", "r²SCAN can give a metal moments that are too large, or that the real one lacks, and can choose the wrong order."], "structure": {"cell": {"a": 9.893, "b": 3.977, "c": 12.861, "beta": 110.77}, "sites": [["Sc", "4i", 0.0251, 0, 0.3778], ["Sc", "4i", 0.1002, 0, 0.9204], ["Sc", "4i", 0.2457, 0, 0.2265], ["Fe", "4i", 0.2562, 0, 0.5879], ["Si", "4i", 0.365, 0, 0.4549], ["Si", "4i", 0.382, 0, 0.9251], ["Si", "4i", 0.4536, 0, 0.7618]], "relaxed_in": "r²SCAN", "starting_structure": "a calculated one from the Open Quantum Materials Database"}, "values": {"plasma_frequency_eV": 1.89, "rms_fermi_velocity_1e5_m_per_s": 2.27, "resistivity_times_mean_free_path_1e-16_ohm_m2": 32.6, "lowest_plasma_frequency_eV": 1.11, "highest_plasma_frequency_eV": 2.19, "resistivity_times_mean_free_path_along_best_axis_1e-16_ohm_m2": 24.2, "resistivity_times_mean_free_path_along_worst_axis_1e-16_ohm_m2": 82.5}, "ground_state": {"method": "r²SCAN", "program": "dft", "energy_above_hull_meV_per_atom": 2, "magnetic_order": "antiferromagnetic"}, "notes_on_the_results": {"notes": ["The plasma frequency is 2.19 eV along b, 2.16 along a and 1.11 normal to the ab plane, with a root mean square of 1.89. On their own k-mesh, these sums have 0.45 states per eV and atom at the Fermi level.", "The resistivity times λ is 24.2 × 10⁻¹⁶ Ω m² along b, 25.9 along a and 82.5 normal to the ab plane, with a harmonic mean of 32.6."]}, "run_times": {"this_property": ["r²SCAN single point with band energies, 17 runs (28 atoms, 256 k-points, spin-polarised): from 72 s (bands at 48 k-points) to 4.2 min (bands at 320 k-points) on 16 vCPUs (AMD EPYC), summing to 58 min.", "BoltzTraP2, band interpolation and Boltzmann transport, 5 runs (28 atoms): from 6 s (28 bands, 148 irreducible k-points) to 37 s (28 bands, 2,472 irreducible k-points) on 4 vCPUs (AMD EPYC), summing to 70 s.", "Together these used 15 vCPU-hours."]}}